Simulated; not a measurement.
{"series": "Exchange of Cl in IrCl(cod) with a co-reactant, in the gas", "what_changes": "the co-reactant", "about": "These values are gathered from the members' own records, and the series may have further members that aren't given here. A pair of members is compared in the methods that have both. The methods disagree on it if two put it in opposite orders, each by more than any stated margin, and it's otherwise too close to tell if one is within that margin. Signs are counted likewise. A percentage is null where the mean size is within the margin. Agreement between methods doesn't show that they're right.", "quantities": [{"quantity": "the reaction's enthalpy at 298 K, in kJ/mol", "methods_and_checks": ["Single points, in Gaussian bases, on PBE0-D3(BJ) structures, with shared vibrational and spin–orbit terms. CCSD(T) is in a triple-zeta basis, with MP2's correction to quadruple zeta. A member may never have been made. The check that follows covers only the members that are marked as within it. On 30 measured exchange enthalpies (nearly all the mean, per ligand, of replacing all of a centre's halides, methyls or hydrides with HF or water), ωB97M-V is off by a mean of 5 kJ/mol (11%), and passes the marks that were set beforehand."], "members": [{"member": "H2, which leaves H on the centre and gives H–Cl", "ωB97M-V": 121.2, "PBE0-D3(BJ)": 122.8, "r²SCAN-D4": 129.0, "ωB97M(2)": 127.5, "CCSD(T)": 124.3}, {"member": "SiH4, which leaves H on the centre and gives SiH3–Cl", "ωB97M-V": 47.4, "PBE0-D3(BJ)": 51.0, "r²SCAN-D4": 51.5, "ωB97M(2)": 55.5, "CCSD(T)": 51.6}, {"member": "NH3, which leaves NH2 on the centre and gives H–Cl", "note": "By the learned potential, Ir(NH2)(cod) has a rearranged form, with 1 C–H bond broken, that is about 12 kJ/mol lower. The values are for the intact form.", "ωB97M-V": 112.3, "PBE0-D3(BJ)": 113.8, "r²SCAN-D4": 112.5, "ωB97M(2)": 112.3, "CCSD(T)": 110.2}], "agreement": {"margin": 4.0, "all methods": {"on_each_member's_sign": {"agree": 3, "disagree": 0}, "on_each_pair's_order": {"agree": 3, "disagree": 0}}, "PBE0-D3(BJ) against ωB97M-V": {"on_each_member's_sign": {"agree": 3, "disagree": 0}, "on_each_pair's_order": {"agree": 3, "disagree": 0}, "mean_difference": 2.23, "mean_absolute_difference_as_percent_of_the_mean_size": 2.4, "mean_absolute_difference_in_changes_between_members_as_percent_of_their_mean_size": 2.8}, "r²SCAN-D4 against ωB97M-V": {"on_each_member's_sign": {"agree": 3, "disagree": 0}, "on_each_pair's_order": {"agree": 3, "disagree": 0}, "mean_difference": 4.03, "mean_absolute_difference_as_percent_of_the_mean_size": 4.3, "mean_absolute_difference_in_changes_between_members_as_percent_of_their_mean_size": 10.3}, "ωB97M(2) against ωB97M-V": {"on_each_member's_sign": {"agree": 3, "disagree": 0}, "on_each_pair's_order": {"agree": 3, "disagree": 0}, "mean_difference": 4.8, "mean_absolute_difference_as_percent_of_the_mean_size": 5.1, "mean_absolute_difference_in_changes_between_members_as_percent_of_their_mean_size": 11.0}, "CCSD(T) against ωB97M-V": {"on_each_member's_sign": {"agree": 3, "disagree": 0}, "on_each_pair's_order": {"agree": 3, "disagree": 0}, "mean_difference": 1.73, "mean_absolute_difference_as_percent_of_the_mean_size": 3.3, "mean_absolute_difference_in_changes_between_members_as_percent_of_their_mean_size": 8.5}}}]}